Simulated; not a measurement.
{"material": "amorphous SiO₂/largely crystalline HfO₂ with an oxide layer of 75% Po and 25% Dy", "family": "dipole layers between amorphous silica and largely crystalline hafnia", "design": {"dopant": "Dy", "codopant": "Po", "share": 75}, "added_cations_1e14_per_cm2": {"Dy": 1.81, "Po": 5.44}, "method": "Learned potentials made this structure. NEP89 quenched the two films, and PET-MAD relaxed them, and then, with every mass set to 25 u, melted the middle of the stack at 5000 K, held it at 3200 K for 4.5 ps, cooled it to 1400 K in 9 ps and then to 100 K, and relaxed it. r²SCAN in our DFT code at 500 eV (PAW, Γ point, dipole correction) then relaxed it for up to 12 steps, towards 0.12 eV/Å. Atoms tagged 0 stayed where the potentials put them, and those tagged 2 moved as one body. The undoped stacks' and crystalline oxides' values were calculated beforehand in our DFT code, with the same PAW files. A threshold shift is the vacuum step of a blank, which is the same stack with a layer of HfO₂, less this stack's. The learned potential is poor for open 4f shells, so it melted Y in place of Dy, and only the DFT relaxation tells the two apart. There Dy is trivalent, with its 4f electrons held in the core, so their levels are left out of the gap.", "check_against_measurements": "This method missed its check: for six elements, differences between mean shifts were 0.32 V off, where 0.25 was allowed and predicting no change gives 0.44. That supports a large change's direction, and not its size. The other quantities are unchecked. Measured with Dy alone, in other stacks: about −0.25 V from a 1 nm cap, of which an unknown share reached the interface (Van Elshocht et al., Journal of Vacuum Science and Technology B 27, 209, 2009). No measured shift was compared for Po.", "limits": "There is no silicon channel, gate metal or fixed charge, and the layer was put at the interface by hand. The potentials have no explicit long-range electrostatics. PET-MAD's energies favour large dipoles more than r²SCAN's do, so it probably exaggerates differences between layers. The slab's free faces can set its gap. The melt's height is fixed by an assumed volume for each oxide, which the added thickness mostly repeats.", "note": "This is one small glass. Its step scatters from glass to glass by 0.6 to 1.2 V, depending on the layer, so only the mean of many is a prediction. A state's shares are as our DFT code divides it among the atoms, and another division would give other shares.", "caution": "Some of these results are doubtful; see the notes after them.", "zero_of_the_shifts": "The blank only adds HfO₂ to HfO₂, which should shift nothing, yet its vacuum step lies 0.26 ± 0.05 V from that of the stack with no layer, for an unknown cause. So the zero of these shifts is unsure by about that much, and those from the blank were mostly more negative than the measured ones.", "threshold_shift_of_all_cells_V": {"mean": -0.756, "standard_error": 0.068, "cells": 127, "mean_from_the_stack_with_no_layer": -0.495}, "r2SCAN": {"vacuum_step_hafnia_less_silica_eV": -0.774, "slab_gap_eV": 3.081, "highest_filled_state_shares": {"Si": 0.01, "O": 0.95, "Hf": 0.04, "Po": 0.0, "Dy": 0.0}, "lowest_empty_state_shares": {"Si": 0.02, "O": 0.46, "Hf": 0.02, "Po": 0.48, "Dy": 0.01}, "threshold_shift_V": -0.766, "largest_force_left_eV_per_angstrom": 0.235, "dopants": {"Dy": {"effective_coordination_number": 5.55, "oxygen_bond_angstrom": 2.319, "share_of_its_oxygens_on_Si": 0.5, "share_of_its_oxygens_on_Hf": 0.67}, "Po": {"effective_coordination_number": 3.96, "oxygen_bond_angstrom": 2.105, "share_of_its_oxygens_on_Si": 0.48, "share_of_its_oxygens_on_Hf": 0.43}}, "Si_O_Si_bridges": 38, "oxygens_on_one_Si": 20, "O_O_bonds": 0}, "structure_from_the_learned_potentials": {"cell_angstrom": [10.5, 10.5, 30.0], "elements": "Si O Si O O O O Si Si Si O Si Si O O O O O Si O O O Si Si O O Si O O Si Si O Si O O O O O Si O O Si O O O O O Si Si O O O O Si Si O O O O O O Si Si O O O O Si O Si O O O Hf Hf O Hf Hf O Hf Hf O O O O O O O O O Hf Hf Hf O O O O O O O Hf Hf Hf Hf O O O O Hf O O O Hf O O Hf O O O O O Hf O O O O O Hf O O O O Hf O Hf Hf Hf Hf O O O O O Hf O O O O O Po O O O O Po Po Dy Po O O Dy Po O O O Po O", "tags": "11111001000011011001110101010110000100111000010100101100000111001011101122211121121121111122211112121112121211111212221211212212111211111211122111111111111111111111111", "positions_angstrom": [[7.475, 6.522, 10.061], [3.473, 8.788, 20.592], [1.545, 9.922, 16.728], [2.466, 3.176, 11.722], [7.302, 0.56, 10.007], [4.228, 0.771, 6.157], [3.615, 0.023, 8.511], [10.463, 6.298, 10.31], [8.544, 1.323, 6.273], [1.654, 8.799, 6.777], [7.317, 7.693, 6.254], [6.32, 3.353, 6.309], [6.442, 7.649, 14.722], [6.49, 5.724, 11.103], [10.498, 6.438, 8.698], [8.01, 3.413, 17.921], [6.982, 3.33, 10.357], [3.289, 8.769, 6.608], [4.272, 9.977, 7.126], [7.472, 8.029, 10.685], [3.477, 6.158, 16.193], [0.492, 1.94, 18.082], [1.027, 1.058, 5.988], [5.739, 3.097, 9.324], [3.034, 5.487, 8.174], [4.7, 2.079, 10.064], [7.544, 6.204, 6.897], [8.91, 5.957, 10.479], [8.376, 9.32, 8.137], [7.003, 0.428, 11.602], [6.843, 4.222, 11.734], [3.107, 3.1, 7.283], [0.102, 6.146, 7.118], [7.594, 2.522, 5.724], [7.888, 10.376, 5.857], [9.82, 0.075, 10.0], [9.104, 5.886, 6.59], [1.35, 9.315, 8.319], [1.221, 3.576, 10.771], [2.872, 8.856, 11.923], [0.032, 2.454, 11.133], [2.081, 4.222, 7.818], [1.308, 1.248, 7.594], [0.946, 4.78, 6.811], [2.177, 1.953, 5.21], [3.972, 6.435, 13.534], [8.712, 1.345, 7.917], [7.957, 8.332, 12.242], [7.343, 9.203, 6.857], [6.665, 4.953, 6.316], [3.483, 5.746, 10.995], [1.139, 9.95, 5.73], [8.092, 9.933, 12.253], [4.043, 5.757, 9.405], [8.544, 0.18, 9.041], [5.803, 9.532, 7.249], [6.145, 2.661, 7.787], [0.892, 7.412, 6.469], [7.179, 6.339, 8.475], [1.994, 7.462, 14.629], [1.457, 3.589, 9.179], [0.296, 0.852, 10.995], [2.012, 0.276, 8.705], [4.918, 3.121, 5.472], [0.644, 4.296, 17.363], [10.025, 1.533, 5.628], [1.735, 0.8, 10.18], [3.586, 7.22, 14.962], [5.055, 4.536, 9.184], [3.613, 2.255, 5.983], [4.632, 7.269, 9.436], [9.301, 7.7, 12.816], [2.022, 9.694, 22.941], [9.028, 8.022, 24.071], [0.288, 5.586, 22.463], [0.356, 6.347, 20.571], [9.057, 2.656, 21.907], [2.002, 2.661, 16.793], [9.037, 4.596, 22.969], [1.775, 7.851, 20.125], [6.994, 4.414, 19.417], [7.278, 6.777, 24.199], [8.962, 5.073, 19.634], [9.209, 2.041, 19.953], [5.526, 1.63, 23.646], [0.517, 0.101, 12.386], [7.241, 1.255, 21.703], [6.891, 9.789, 17.466], [0.306, 3.661, 21.386], [9.001, 7.378, 18.106], [3.769, 0.295, 23.478], [7.27, 0.294, 23.49], [5.525, 8.031, 24.065], [7.164, 8.899, 20.188], [3.749, 3.685, 21.424], [7.691, 8.224, 15.506], [4.864, 7.63, 18.363], [3.78, 9.217, 24.781], [5.008, 0.144, 18.981], [9.028, 1.626, 23.661], [4.766, 10.103, 16.926], [8.824, 8.931, 16.991], [3.9, 1.962, 19.239], [3.788, 5.589, 22.461], [5.679, 2.813, 19.774], [2.027, 1.63, 23.643], [7.028, 6.266, 20.465], [2.017, 7.123, 22.265], [3.821, 5.859, 18.269], [3.987, 1.249, 21.643], [2.017, 6.78, 18.394], [2.131, 3.883, 15.146], [2.044, 2.676, 21.887], [5.538, 4.603, 22.958], [8.283, 4.358, 12.488], [0.267, 0.292, 23.488], [5.518, 7.122, 22.259], [3.778, 6.775, 24.202], [3.271, 3.739, 18.246], [0.274, 9.212, 24.79], [7.32, 3.755, 21.408], [6.046, 2.039, 14.277], [7.267, 9.215, 24.79], [0.247, 1.063, 21.664], [2.037, 4.6, 22.96], [0.278, 6.771, 24.208], [5.87, 5.135, 17.891], [7.293, 5.587, 22.461], [0.045, 8.878, 20.267], [7.948, 2.861, 14.917], [4.167, 1.92, 13.411], [5.527, 9.695, 22.929], [9.861, 3.523, 18.678], [4.936, 8.223, 15.17], [0.314, 0.518, 19.588], [9.055, 7.212, 20.097], [5.521, 2.694, 21.945], [2.024, 8.026, 24.07], [5.672, 3.886, 12.768], [6.266, 6.056, 14.843], [7.1, 1.696, 12.562], [9.031, 7.119, 22.263], [9.022, 9.69, 22.944], [5.2, 7.947, 20.277], [1.545, 9.925, 18.385], [3.005, 9.257, 16.386], [9.174, 10.318, 18.467], [5.636, 0.524, 15.406], [0.216, 9.027, 16.272], [4.434, 7.541, 11.611], [2.068, 1.761, 20.037], [6.638, 7.943, 13.131], [4.0, 6.123, 20.37], [5.47, 3.533, 15.538], [7.024, 4.663, 16.139], [7.197, 0.249, 19.299], [1.116, 5.945, 16.137], [3.801, 1.062, 11.604], [1.458, 0.87, 15.974], [3.667, 1.38, 17.303], [3.572, 4.203, 13.425], [0.849, 8.502, 12.759], [5.476, 10.314, 11.728], [9.812, 5.126, 14.877], [0.651, 7.649, 10.886], [9.542, 3.496, 13.799], [0.671, 5.056, 11.117]]}, "structure_after_r2SCAN": {"cell_angstrom": [10.5, 10.5, 30.0], "elements": "Si O Si O O O O Si Si Si O Si Si O O O O O Si O O O Si Si O O Si O O Si Si O Si O O O O O Si O O Si O O O O O Si Si O O O O Si Si O O O O O O Si Si O O O O Si O Si O O O Hf Hf O Hf Hf O Hf Hf O O O O O O O O O Hf Hf Hf O O O O O O O Hf Hf Hf Hf O O O O Hf O O O Hf O O Hf O O O O O Hf O O O O O Hf O O O O Hf O Hf Hf Hf Hf O O O O O Hf O O O O O Po O O O O Po Po Dy Po O O Dy Po O O O Po O", "tags": "11111001000011011001110101010110000100111000010100101100000111001011101122211121121121111122211112121112121211111212221211212212111211111211122111111111111111111111111", "positions_angstrom": [[7.47, 6.562, 10.05], [3.427, 8.864, 20.436], [1.446, 10.008, 16.593], [2.462, 3.186, 11.677], [7.285, 0.562, 9.973], [4.228, 0.771, 6.157], [3.615, 0.023, 8.511], [10.451, 6.311, 10.306], [8.544, 1.323, 6.273], [1.654, 8.799, 6.777], [7.317, 7.693, 6.254], [6.32, 3.353, 6.309], [6.305, 7.725, 14.632], [6.477, 5.787, 11.093], [10.498, 6.438, 8.698], [8.042, 3.665, 17.778], [7.022, 3.409, 10.329], [3.289, 8.769, 6.608], [4.272, 9.977, 7.126], [7.466, 8.077, 10.644], [3.226, 6.247, 16.108], [0.352, 2.116, 17.891], [1.027, 1.058, 5.988], [5.764, 3.139, 9.322], [3.034, 5.487, 8.174], [4.744, 2.12, 10.078], [7.544, 6.204, 6.897], [8.898, 5.987, 10.47], [8.376, 9.32, 8.137], [6.963, 0.442, 11.562], [6.87, 4.291, 11.719], [3.107, 3.1, 7.283], [0.102, 6.146, 7.118], [7.594, 2.522, 5.724], [7.888, 10.376, 5.857], [9.817, 0.086, 10.006], [9.104, 5.886, 6.59], [1.35, 9.315, 8.319], [1.202, 3.596, 10.759], [2.828, 8.883, 11.919], [0.008, 2.49, 11.101], [2.081, 4.222, 7.818], [1.308, 1.248, 7.594], [0.946, 4.78, 6.811], [2.177, 1.953, 5.21], [3.817, 6.494, 13.48], [8.712, 1.345, 7.917], [7.908, 8.368, 12.214], [7.343, 9.203, 6.857], [6.665, 4.953, 6.316], [3.46, 5.757, 10.96], [1.139, 9.95, 5.73], [8.062, 9.968, 12.24], [4.05, 5.789, 9.387], [8.544, 0.18, 9.041], [5.803, 9.532, 7.249], [6.145, 2.661, 7.787], [0.892, 7.412, 6.469], [7.179, 6.339, 8.475], [1.821, 7.574, 14.533], [1.442, 3.601, 9.168], [0.283, 0.896, 10.988], [2.012, 0.276, 8.705], [4.918, 3.121, 5.472], [0.609, 4.552, 17.243], [10.025, 1.533, 5.628], [1.728, 0.812, 10.174], [3.413, 7.301, 14.884], [5.073, 4.575, 9.162], [3.613, 2.255, 5.983], [4.603, 7.313, 9.417], [9.237, 7.732, 12.81], [1.907, 9.754, 22.751], [8.913, 8.082, 23.882], [0.174, 5.646, 22.273], [0.265, 6.47, 20.394], [8.947, 2.723, 21.721], [1.894, 2.753, 16.611], [8.922, 4.656, 22.779], [1.669, 8.002, 20.058], [6.918, 4.478, 19.264], [7.164, 6.837, 24.01], [8.848, 5.221, 19.592], [9.074, 2.156, 19.753], [5.411, 1.69, 23.456], [0.515, 0.171, 12.386], [7.132, 1.308, 21.504], [6.785, 9.818, 17.355], [0.2, 3.763, 21.093], [9.09, 7.421, 17.881], [3.654, 0.355, 23.289], [7.155, 0.354, 23.3], [5.41, 8.091, 23.875], [7.117, 8.964, 20.007], [3.638, 3.752, 21.218], [7.571, 8.323, 15.376], [4.784, 7.672, 18.185], [3.666, 9.277, 24.592], [4.934, 0.246, 18.822], [8.914, 1.686, 23.472], [4.672, 10.179, 16.798], [8.7, 9.023, 16.858], [3.796, 2.05, 19.062], [3.674, 5.649, 22.272], [5.596, 2.863, 19.588], [1.913, 1.69, 23.454], [6.86, 6.345, 20.269], [1.902, 7.183, 22.075], [3.696, 5.929, 18.13], [3.846, 1.333, 21.461], [1.914, 6.982, 18.299], [2.013, 3.681, 14.861], [1.937, 2.743, 21.704], [5.424, 4.663, 22.769], [8.294, 4.454, 12.496], [0.153, 0.352, 23.299], [5.404, 7.182, 22.069], [3.663, 6.835, 24.012], [3.185, 3.813, 18.062], [0.159, 9.272, 24.6], [7.202, 3.816, 21.238], [6.071, 2.111, 14.205], [7.153, 9.275, 24.6], [0.128, 1.177, 21.484], [1.923, 4.66, 22.77], [0.164, 6.831, 24.018], [5.739, 5.185, 17.769], [7.179, 5.647, 22.271], [-0.075, 9.018, 20.14], [7.954, 2.973, 14.865], [4.198, 1.954, 13.338], [5.412, 9.755, 22.74], [9.908, 3.754, 18.619], [4.793, 8.296, 15.059], [0.185, 0.667, 19.401], [8.95, 7.32, 19.945], [5.404, 2.761, 21.769], [1.91, 8.086, 23.88], [5.687, 3.946, 12.737], [6.137, 6.145, 14.784], [7.067, 1.738, 12.478], [8.916, 7.179, 22.074], [8.907, 9.75, 22.754], [5.137, 7.99, 20.103], [1.426, 10.055, 18.236], [2.892, 9.311, 16.25], [9.07, 10.42, 18.278], [5.625, 0.591, 15.32], [0.158, 8.994, 16.169], [4.361, 7.556, 11.587], [1.944, 1.867, 19.834], [6.535, 8.008, 13.042], [3.889, 6.183, 20.196], [5.367, 3.588, 15.426], [6.893, 4.741, 16.037], [7.102, 0.328, 19.157], [0.767, 6.57, 16.396], [3.802, 1.095, 11.575], [1.289, 0.921, 15.825], [3.535, 1.435, 17.134], [3.535, 4.216, 13.394], [0.779, 8.559, 12.724], [5.444, 10.324, 11.679], [9.645, 5.401, 14.955], [0.622, 7.658, 10.886], [9.564, 3.77, 13.889], [0.648, 5.071, 11.125]]}, "notes_on_the_results": {"known_limit": "Where our DFT code holds a lanthanide's 4f shell in the core, it uses pslibrary's PAW files with an added f projector. That projector was set by agreement with VASP, so a repeat in VASP isn't wholly independent. "}, "run_times": ["melt and quench of 2 cells with the learned potential PET-MAD, 64 runs (167 atoms): 2,096 to 4,806 s each on 4 vCPUs (AMD EPYC, Intel Xeon).", "r²SCAN relaxation in our DFT code, 128 runs (167 atoms): 538 to 2,374 s each on 16 vCPUs (AMD EPYC, Intel Xeon).", "HSE06 single point in our DFT code, 4 runs (167 atoms): 766 to 1,958 s each on 16 vCPUs (AMD EPYC, Intel Xeon)."]}